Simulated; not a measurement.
{"formula": "NaAgCdSe2", "space_group": "P3m1", "property": "refractive index and optical absorption", "method": {"name": "r²SCAN+rVV10 by independent particles, moved to HSE06's gap, without excitons, local fields, phonons or spin–orbit coupling", "program": "dft", "known_error": "In our tests on 54 crystals with direct gaps over 1.2 eV, it missed the refractive index measured below the gap by 3% on average, while Abbe numbers were about a quarter too high, and absorption near the edge was often only half the measured."}, "notes": ["The onsets share the error of HSE06's gap. In our tests on 80 compounds of Cu or Ag, HSE06 missed the measured gap by 0.35 eV on average, and was usually too narrow.", "The remaining notes are on the crystal's structure and ground state.", "r²SCAN+rVV10 puts Cu's and Ag's filled d levels too high, so such a compound's gap is typically 0.6 to 1.1 eV too narrow, and can close."], "caution": "Some of these results are doubtful; see the notes after them.", "structure": {"cell": {"a": 4.348, "c": 7.191}, "sites": [["Na", "1a", 0, 0, 0], ["Ag", "1b", "1/3", "2/3", 0.335], ["Cd", "1c", "2/3", "1/3", 0.5892], ["Se", "1b", "1/3", "2/3", 0.7402], ["Se", "1c", "2/3", "1/3", 0.2157]], "relaxed_in": "r²SCAN+rVV10", "starting_structure": "a calculated one, made by putting other elements into a structure from the Materials Project or the Crystallography Open Database and relaxing it with the learned potential PET-OMat"}, "values": {"refractive_index_at_long_wavelengths": 2.59, "electronic_permittivity": 6.69, "refractive_index_at_589_nm": 2.68, "refractive_index_at_589_nm_by_polarisation": {"across c": 2.66, "along c": 2.71}, "birefringence_at_long_wavelengths": 0.026, "birefringence_at_589_nm": 0.044, "abbe_number": null, "onset_of_direct_absorption_at_1_per_μm_eV": 0.81, "onset_above_band_gap_eV": 0.03, "onset_of_direct_absorption_at_10_per_μm_eV": 2.79, "direct_absorption_at_589_nm_per_μm": 3.6, "efficiency_of_an_ideal_solar_cell_0.5_μm_thick_by_direct_absorption_percent": 22.7}, "ground_state": {"method": "r²SCAN+rVV10", "program": "dft", "energy_above_hull_meV_per_atom": 13, "magnetic_order": "none"}, "notes_on_the_results": {"notes": ["Every transition is moved up by 0.52 eV, which makes the least direct gap 0.78 eV, as in HSE06. That is also its band gap.", "The transition across r²SCAN+rVV10's least direct gap, at Γ, is allowed: its Kane energy 2|p|²/m is 1.27 eV, as a mean over polarisations (1.9 across c and 0.00 along c). That is summed over the 2 transitions within about 0.03 eV of the lowest.", "Some polarisation reaches 1 per μm at 0.80 eV, and at 1.42 eV all of them do, a spread of 0.62 eV. By axis, it is first reached at 0.80 eV across c and 1.42 eV along c.", "Up to 8 eV, the mean ε₂, smoothed by 0.1 eV, has peaks of 0.88 at 1.0 eV and 9.6 at 7.0 eV.", "Light of 589 nm lies above the direct gap, so the index there is the real part of a complex one, which we haven't tested and which can change fast with the wavelength. The mean index rises by 0.1804 from 656 to 486 nm, for an Abbe number of 9.3, which doesn't count, since the crystal absorbs at or near those wavelengths.", "Sunlight (AM1.5G) offers 55.6 mA/cm² above the band gap of 0.78 eV, of which a film 500 nm thick on a mirror, with no reflection at its front, absorbs 49.4. With only the radiative loss of a perfect absorber with that gap, a film's efficiency would be 22.7%. That is as uncertain as the absorption near the edge.", "The shift exceeds the gap that it corrects, so the strength of the absorption near the edge is uncertain.", "Spin–orbit coupling, which is left out, narrows the least direct gap by 0.08 eV, and may move the onsets by as much."]}, "run_times": {"this_property": ["HSE06 single point, 2 runs (5 atoms, 144 k-points): 19 to 26 s each on 16 vCPUs (Intel Xeon).", "HSE06 single point with band energies (5 atoms, 144 k-points, bands at 4 k-points): 56 s on 16 vCPUs (Intel Xeon).", "r²SCAN+rVV10 single point with independent-particle optics (5 atoms, 320 k-points, 63 bands, k·p interpolation between the k-points): 37 s on 4 vCPUs (Intel Xeon).", "r²SCAN+rVV10 single point with independent-particle optics (5 atoms, 320 k-points, 1 k-point for the optics, 7 empty bands): 22 s on 4 vCPUs (Intel Xeon).", "Together these used 31 vCPU-minutes."]}}